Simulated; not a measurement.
{"formula": "Pd6Cu5Ge", "space_group": "Cmmm", "property": "orbital make-up of the electronic states", "method": {"name": "r²SCAN, with Löwdin's projections of the states", "program": "our DFT code", "known_error": "In our tests on 61 crystals, our DFT code and VASP agreed within 0.05 eV on a centre and 1 point on a share nine times in ten, but another choice of orbitals often changes a share by 10 to 60% of itself, and typically moves a centre by 0.1 eV, or by 0.3 for an early metal's d and 0.7 for a metal's p."}, "notes": ["Our DFT code projects the states on free atoms' orbitals, made orthogonal by Löwdin's method, and our own script averages over energy, so counts and shares are approximate.", "A shell's centre is the mean energy of the middle 80% of its filled states, over all its element's atoms, and its marks are the means around their 10% and 90% points. Its count includes its share of the bonds, so a formally empty shell has one too.", "Energies are from the Fermi level, and states are counted down to −12 eV, or −17 for Ge 4s and Ge 4p. A shell may have gaps between its marks, so its centre is a mean and needn't be a level. Weight in a distant band can pull a mark far out, and the centre too.", "Densities of states are of both spins, and are converged to about 5%, except beside narrow peaks and in dips. Those at the Fermi level are averaged over about 0.1 eV, so beside a steep edge they take in its tail.", "The rest of the states lies in shells that aren't named, such as most elements' outer s, or in no orbital, as between the atoms. Most metals' empty p shells aren't projected on, so their neighbours' counts and shares take in part of that weight."], "values": {"filled_shells": {"Pd 4d": {"electrons_per_atom": 9.4, "centre_eV": -3.17, "lower_mark_eV": -5.1, "upper_mark_eV": -1.2}, "Cu 3d": {"electrons_per_atom": 9.8, "centre_eV": -2.28, "lower_mark_eV": -4.1, "upper_mark_eV": -1.2}, "Ge 4s": {"electrons_per_atom": 1.4, "centre_eV": -9.63, "lower_mark_eV": -10.8, "upper_mark_eV": -2.5}, "Ge 4p": {"electrons_per_atom": 2.7, "centre_eV": -4.74, "lower_mark_eV": -6.6, "upper_mark_eV": -1.2}}, "states_at_the_fermi_level_per_eV_per_atom": 0.19, "mean_states_per_eV_per_atom_in_ranges_from_the_fermi_level": {"−1.5 to 0 eV": 1.21, "−0.3 to 0 eV": 0.22, "0 to 0.3 eV": 0.28, "0 to 1.5 eV": 0.31}, "shares_at_the_fermi_level_percent": {"Pd 4d": 37, "Cu 3d": 20, "Ge 4p": 14, "Ge 4s": 2, "the rest": 27}, "states_at_the_fermi_level_per_eV_per_atom_of_its_element": {"Pd 4d": 0.14, "Cu 3d": 0.092, "Ge 4s": 0.044, "Ge 4p": 0.32}}, "structure": {"cell": {"a": 4.243, "b": 12.709, "c": 5.953}, "sites": [["Pd", "4k", 0, 0, 0.2561], ["Pd", "8n", 0, 0.3373, 0.2511], ["Cu", "2b", 0.5, 0, 0], ["Cu", "4i", 0, 0.1688, 0], ["Cu", "4j", 0, 0.1736, 0.5], ["Ge", "2c", 0.5, 0, 0.5]], "relaxed_in": "r²SCAN", "starting_structure": "a calculated one from the Open Quantum Materials Database"}, "ground_state": {"method": "r²SCAN", "program": "our DFT code", "energy_above_hull_meV_per_atom": 0, "magnetic_order": "none"}, "notes_on_the_results": {"notes": ["Within 1.5 eV of the Fermi level the density of states, per eV and atom and averaged over about 0.1 eV, is highest (3.32) at the lower end of that range. Within 1.5 eV of the Fermi level it is lowest (0.19) at the Fermi level."]}, "run_times": {"this_property": ["Our DFT code, r²SCAN single point with density of states (12 atoms, 486 k-points, 2,816-point k-mesh for the density of states): 47 s on 16 vCPUs (AMD EPYC)."]}}